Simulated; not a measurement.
{"material": "amorphous SiO₂/largely crystalline HfO₂ with an oxide layer of 75% Ca and 25% Ra", "family": "dipole layers between amorphous silica and largely crystalline hafnia", "design": {"dopant": "Ca", "codopant": "Ra", "share": 25}, "added_cations_1e14_per_cm2": {"Ca": 5.44, "Ra": 1.81}, "method": "Learned potentials made this structure. NEP89 quenched the two films, and PET-MAD relaxed them, and then, with every mass set to 25 u, melted the middle of the stack at 5000 K, held it at 3200 K for 4.5 ps, cooled it to 1400 K in 9 ps and then to 100 K, and relaxed it. r²SCAN at 500 eV (PAW, Γ point, dipole correction) then relaxed it for up to 12 steps, towards 0.12 eV/Å. Atoms tagged 0 stayed where the potentials put them, and those tagged 2 moved as one body. The undoped stacks' and crystalline oxides' values were calculated beforehand in the DFT code, with the same PAW files. A threshold shift is the vacuum step of a blank, which is the same stack with a layer of HfO₂, less this stack's.", "check_against_measurements": "This method missed its check: for six elements, differences between mean shifts were 0.32 V off, where 0.25 was allowed and predicting no change gives 0.44. That supports a large change's direction, and not its size. The other quantities are unchecked. No measured shift was compared for Ca. No measured shift was compared for Ra.", "limits": "There is no silicon channel, gate metal or fixed charge, and the layer was put at the interface by hand. The potentials have no explicit long-range electrostatics. PET-MAD's energies favour large dipoles more than r²SCAN's do, so it probably exaggerates differences between layers. The slab's free faces can set its gap. The melt's height is fixed by an assumed volume for each oxide, which the added thickness mostly repeats.", "note": "This is one small glass. Its step scatters from glass to glass by 0.6 to 1.2 V, depending on the layer, so only the mean of many is a prediction. A state's shares are as the DFT code divides it among the atoms, and another division would give other shares.", "zero_of_the_shifts": "The blank only adds HfO₂ to HfO₂, which should shift nothing, yet its vacuum step lies 0.26 ± 0.05 V from that of the stack with no layer, for an unknown cause. So the zero of these shifts is unsure by about that much, and those from the blank were mostly more negative than the measured ones.", "threshold_shift_of_all_cells_V": {"mean": -1.107, "standard_error": 0.083, "cells": 127, "mean_from_the_stack_with_no_layer": -0.846}, "r2SCAN": {"vacuum_step_hafnia_less_silica_eV": 0.349, "slab_gap_eV": 3.709, "highest_filled_state_shares": {"O": 0.95, "Si": 0.0, "Hf": 0.05, "Ca": 0.0, "Ra": 0.0}, "lowest_empty_state_shares": {"O": 0.68, "Si": 0.22, "Hf": 0.01, "Ca": 0.09, "Ra": 0.0}, "threshold_shift_V": -2.026, "largest_force_left_eV_per_angstrom": 1.146, "dopants": {"Ca": {"effective_coordination_number": 4.54, "oxygen_bond_angstrom": 2.33, "share_of_its_oxygens_on_Si": 0.81, "share_of_its_oxygens_on_Hf": 0.46}, "Ra": {"effective_coordination_number": 6.1, "oxygen_bond_angstrom": 2.872, "share_of_its_oxygens_on_Si": 0.27, "share_of_its_oxygens_on_Hf": 0.82}}, "Si_O_Si_bridges": 39, "oxygens_on_one_Si": 18, "O_O_bonds": 0}, "structure_from_the_learned_potentials": {"cell_angstrom": [10.5, 10.5, 29.0], "elements": "O O O O Si O O Si Si Si O O Si O O O O Si Si O O O O O Si Si O Si O O O O O Si Si Si O Si Si Si Si O O O O O O Si O O O O O O O O O O Si Si Si O O Si O O Si O O O Si O O O Hf O O Hf O O O Hf O O Hf O Hf Hf O O O O Hf Hf Hf O O O Hf Hf O O O O O O O Hf Hf Hf Hf O O Hf Hf O O O O Hf O O Hf Hf O Hf O Hf O O O Hf O O O O O O Hf O O O O O O O Ca Ra Ca O Ra O Ca Ca O O O O Ca Ca", "tags": "0100101111100111011011101001101010000000011100100110101000010000011011102121121212222122211211122112222222111111122211111211211212121212222212111111111111111111", "positions_angstrom": [[6.782, 2.084, 7.427], [6.466, 7.245, 11.384], [2.41, 1.189, 8.225], [6.141, 0.869, 5.188], [8.098, 7.638, 14.049], [6.708, 7.78, 6.456], [3.257, 0.531, 13.437], [0.2, 0.967, 11.428], [9.284, 6.242, 9.112], [4.482, 0.364, 14.567], [3.72, 3.926, 12.644], [4.824, 8.987, 5.309], [7.979, 6.825, 6.874], [5.228, 2.06, 11.833], [6.082, 4.538, 11.503], [10.06, 6.91, 10.318], [10.348, 5.186, 8.11], [2.445, 0.463, 9.646], [6.435, 5.856, 10.564], [9.706, 1.882, 7.83], [1.416, 1.399, 10.443], [8.289, 8.364, 15.487], [7.895, 5.558, 9.818], [5.014, 4.557, 7.625], [5.252, 0.652, 11.058], [10.426, 5.354, 6.494], [1.465, 5.712, 6.042], [2.913, 5.255, 13.291], [2.03, 9.369, 9.354], [2.702, 5.34, 8.32], [10.194, 2.124, 12.347], [10.083, 3.88, 5.938], [0.882, 10.125, 12.15], [9.359, 0.531, 8.664], [7.016, 2.098, 5.815], [4.957, 0.007, 5.916], [5.346, 5.989, 5.366], [6.513, 0.741, 8.285], [1.21, 9.049, 7.948], [5.143, 7.518, 5.976], [9.977, 2.309, 6.284], [5.068, 6.038, 9.647], [1.476, 9.324, 14.574], [6.478, 7.252, 14.173], [9.336, 6.486, 5.999], [7.905, 10.429, 8.303], [3.834, 0.354, 10.382], [2.366, 6.455, 7.193], [0.948, 1.643, 5.949], [5.806, 9.853, 11.82], [6.268, 0.984, 9.833], [7.331, 5.355, 7.063], [8.394, 8.78, 12.954], [8.602, 1.874, 5.475], [4.031, 3.681, 10.007], [1.222, 7.476, 7.738], [6.362, 3.542, 5.414], [3.753, 7.246, 6.839], [2.174, 0.802, 6.629], [9.145, 5.184, 15.256], [5.979, 4.816, 6.344], [10.334, 9.829, 8.223], [5.356, 10.391, 7.514], [4.13, 4.898, 8.941], [1.809, 9.721, 6.6], [2.825, 4.855, 14.831], [4.752, 3.555, 11.478], [3.577, 0.885, 5.808], [9.469, 0.508, 10.324], [6.034, 6.895, 20.216], [2.155, 9.797, 13.24], [8.545, 7.534, 8.194], [7.664, 5.752, 21.986], [9.527, 0.442, 16.145], [2.413, 6.872, 22.282], [7.397, 7.228, 17.834], [9.994, 5.885, 16.43], [9.415, 1.62, 22.284], [8.941, 9.683, 19.208], [7.662, 8.279, 21.794], [7.498, 1.86, 17.984], [4.163, 4.288, 23.382], [4.154, 3.031, 21.799], [5.913, 8.244, 23.745], [2.412, 1.623, 22.284], [9.332, 7.227, 20.106], [5.915, 6.87, 22.277], [4.162, 9.537, 23.38], [2.416, 5.438, 23.812], [5.252, 6.297, 16.528], [9.406, 2.062, 20.053], [0.66, 8.278, 21.796], [7.352, 8.264, 19.718], [4.182, 9.709, 19.23], [5.688, 1.486, 16.826], [5.916, 5.436, 23.806], [0.661, 3.029, 21.801], [0.196, 2.488, 17.84], [6.224, 8.207, 16.409], [5.914, 1.621, 22.282], [9.414, 2.993, 23.754], [2.41, 8.245, 23.752], [5.913, 0.185, 23.809], [2.414, 0.187, 23.81], [4.162, 0.506, 21.99], [7.662, 3.028, 21.798], [5.549, 3.489, 16.517], [9.654, 6.061, 18.447], [7.529, 2.966, 19.681], [0.919, 3.071, 19.557], [6.504, 5.051, 17.51], [4.392, 1.124, 18.415], [6.606, 10.164, 16.591], [0.663, 9.534, 23.381], [7.664, 9.533, 23.379], [9.414, 0.183, 23.81], [2.492, 8.651, 19.7], [2.748, 3.777, 18.704], [5.681, 4.096, 19.118], [9.434, 0.851, 18.062], [0.507, 7.606, 18.075], [7.664, 0.504, 21.992], [5.048, 8.103, 12.846], [4.172, 2.741, 19.664], [9.412, 8.242, 23.748], [0.436, 8.886, 19.583], [3.849, 0.881, 15.953], [7.665, 4.287, 23.379], [5.98, 9.653, 19.881], [9.412, 5.436, 23.808], [4.908, 9.251, 14.527], [0.664, 4.285, 23.385], [2.404, 1.752, 20.226], [5.912, 2.996, 23.75], [0.715, 10.337, 18.287], [0.664, 0.502, 21.991], [0.665, 5.751, 21.992], [2.412, 2.995, 23.756], [9.415, 6.87, 22.279], [4.155, 8.281, 21.796], [8.2, 4.63, 18.641], [4.162, 5.754, 21.991], [5.968, 1.869, 20.285], [0.492, 4.994, 19.331], [9.912, 3.943, 14.605], [4.128, 6.361, 13.116], [1.42, 7.592, 11.258], [1.599, 2.518, 15.686], [7.942, 0.113, 14.691], [3.056, 8.681, 12.413], [3.013, 6.342, 18.07], [7.611, 4.947, 15.739], [5.402, 4.93, 14.685], [7.913, 8.972, 10.862], [8.992, 6.258, 13.913], [5.872, 1.227, 14.562], [1.613, 5.62, 12.411], [4.625, 8.629, 17.667], [10.167, 4.384, 12.5], [0.071, 8.917, 16.205]]}, "structure_after_r2SCAN": {"cell_angstrom": [10.5, 10.5, 29.0], "elements": "O O O O Si O O Si Si Si O O Si O O O O Si Si O O O O O Si Si O Si O O O O O Si Si Si O Si Si Si Si O O O O O O Si O O O O O O O O O O Si Si Si O O Si O O Si O O O Si O O O Hf O O Hf O O O Hf O O Hf O Hf Hf O O O O Hf Hf Hf O O O Hf Hf O O O O O O O Hf Hf Hf Hf O O Hf Hf O O O O Hf O O Hf Hf O Hf O Hf O O O Hf O O O O O O Hf O O O O O O O Ca Ra Ca O Ra O Ca Ca O O O O Ca Ca", "tags": "0100101111100111011011101001101010000000011100100110101000010000011011102121121212222122211211122112222222111111122211111211211212121212222212111111111111111111", "positions_angstrom": [[6.782, 2.084, 7.427], [6.326, 7.471, 11.177], [2.41, 1.189, 8.225], [6.141, 0.869, 5.188], [8.166, 7.902, 13.821], [6.708, 7.78, 6.456], [3.164, 0.586, 13.625], [0.144, 0.995, 11.43], [9.309, 6.244, 9.168], [4.551, 0.488, 14.606], [3.701, 4.081, 12.701], [4.824, 8.987, 5.309], [7.979, 6.825, 6.874], [5.263, 2.237, 11.774], [6.021, 4.746, 11.55], [10.144, 6.758, 10.38], [10.348, 5.186, 8.11], [2.407, 0.48, 9.661], [6.383, 6.011, 10.522], [9.706, 1.882, 7.83], [1.328, 1.42, 10.407], [8.173, 8.855, 15.135], [7.849, 5.646, 9.83], [5.014, 4.557, 7.625], [5.21, 0.797, 11.086], [10.426, 5.354, 6.494], [1.465, 5.712, 6.042], [2.959, 5.444, 13.394], [2.053, 9.416, 9.314], [2.702, 5.34, 8.32], [10.052, 2.125, 12.342], [10.083, 3.88, 5.938], [0.864, 10.222, 12.195], [9.359, 0.531, 8.664], [7.016, 2.098, 5.815], [4.957, 0.007, 5.916], [5.346, 5.989, 5.366], [6.513, 0.741, 8.285], [1.21, 9.049, 7.948], [5.143, 7.518, 5.976], [9.977, 2.309, 6.284], [5.054, 6.073, 9.564], [1.343, 9.106, 14.388], [6.639, 7.348, 13.773], [9.336, 6.486, 5.999], [7.905, 10.429, 8.303], [3.782, 0.496, 10.439], [2.366, 6.455, 7.193], [0.948, 1.643, 5.949], [5.788, 10.027, 11.866], [6.24, 0.969, 9.825], [7.331, 5.355, 7.063], [8.69, 8.731, 12.536], [8.602, 1.874, 5.475], [4.001, 3.745, 10.048], [1.222, 7.476, 7.738], [6.362, 3.542, 5.414], [3.753, 7.246, 6.839], [2.174, 0.802, 6.629], [9.318, 5.527, 15.231], [5.979, 4.816, 6.344], [10.334, 9.829, 8.223], [5.356, 10.391, 7.514], [4.13, 4.898, 8.941], [1.809, 9.721, 6.6], [3.032, 5.172, 14.959], [4.723, 3.718, 11.526], [3.577, 0.885, 5.808], [9.42, 0.522, 10.314], [5.775, 8.247, 20.149], [2.162, 9.842, 13.232], [8.545, 7.534, 8.194], [7.645, 6.797, 21.987], [9.576, 0.935, 16.18], [2.394, 7.916, 22.284], [7.653, 8.102, 17.908], [9.959, 6.403, 16.431], [9.396, 2.665, 22.285], [9.112, 10.51, 19.348], [7.643, 9.323, 21.795], [7.56, 2.455, 18.037], [4.144, 5.333, 23.384], [4.135, 4.076, 21.8], [5.894, 9.289, 23.746], [2.393, 2.668, 22.285], [9.37, 8.029, 20.125], [5.896, 7.915, 22.278], [4.143, 10.582, 23.382], [2.396, 6.482, 23.813], [5.511, 6.649, 16.367], [9.428, 2.922, 20.083], [0.641, 9.323, 21.797], [7.553, 9.25, 19.693], [4.444, 9.76, 19.553], [5.661, 1.706, 17.164], [5.897, 6.481, 23.807], [0.642, 4.074, 21.802], [0.151, 3.194, 17.823], [6.227, 8.636, 16.534], [5.895, 2.665, 22.283], [9.395, 4.038, 23.755], [2.391, 9.29, 23.753], [5.894, 1.229, 23.81], [2.395, 1.231, 23.811], [4.143, 1.55, 21.991], [7.643, 4.073, 21.799], [5.606, 3.607, 16.362], [9.518, 6.824, 18.412], [7.562, 3.67, 19.682], [0.87, 3.923, 19.506], [6.496, 5.168, 17.255], [4.288, 1.606, 18.616], [6.68, 10.614, 16.545], [0.644, 10.578, 23.382], [7.645, 10.578, 23.38], [9.395, 1.228, 23.812], [2.498, 8.838, 19.815], [2.706, 4.334, 18.444], [5.572, 4.742, 18.952], [9.563, 1.535, 18.046], [0.372, 8.333, 17.955], [7.645, 1.548, 21.993], [5.031, 8.267, 12.798], [4.088, 3.377, 19.602], [9.393, 9.286, 23.75], [0.586, 9.531, 19.544], [4.032, 1.011, 16.037], [7.646, 5.331, 23.38], [6.263, 10.681, 19.485], [9.393, 6.48, 23.809], [4.948, 9.341, 14.573], [0.645, 5.33, 23.386], [2.31, 2.677, 20.272], [5.893, 4.041, 23.751], [0.875, 11.051, 18.354], [0.645, 1.547, 21.992], [0.646, 6.795, 21.993], [2.393, 4.04, 23.757], [9.396, 7.914, 22.28], [4.136, 9.325, 21.797], [8.133, 5.288, 18.545], [4.143, 6.799, 21.992], [5.943, 2.724, 20.288], [0.476, 5.822, 19.234], [10.161, 4.29, 14.674], [4.163, 6.514, 13.077], [0.483, 7.684, 12.296], [1.889, 2.817, 15.954], [7.923, 0.696, 14.721], [3.078, 8.823, 12.373], [2.77, 6.839, 17.494], [7.756, 5.184, 15.555], [5.625, 5.191, 14.437], [7.689, 9.197, 10.709], [9.218, 6.611, 13.89], [5.833, 1.362, 14.244], [1.574, 5.716, 12.643], [4.676, 8.983, 17.709], [10.305, 4.339, 12.518], [-0.112, 9.338, 16.063]]}, "run_times": ["melt and quench of 2 cells with the learned potential PET-MAD, 64 runs (160 atoms): 3,443 to 6,582 s each on 4 vCPUs (AMD EPYC, Intel Xeon).", "r²SCAN relaxation, 127 runs (160 atoms): 231 to 2,718 s each on 16 vCPUs (AMD EPYC, Intel Xeon).", "HSE06 single point, 4 runs (160 atoms): 812 to 946 s each on 16 vCPUs (Intel Xeon)."]}